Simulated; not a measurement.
{"material": "amorphous La₀.₈Zr₀.₂O₁.₁₆N₀.₂₉ on 4H-SiC", "family": "amorphous insulators on GaN and silicon carbide", "design": {"channel": "4H-SiC", "host": "La", "guest": "Zr", "share": 0.2, "nitrogen": 0.2}, "what": "one periodic stack of partly crystallised La₀.₈Zr₀.₂O₁.₁₆N₀.₂₉ and 4H-SiC(0001), with two interfaces", "formula": "La28Zr7C120H24N12O50Si120", "method": "Quenched from the melt with the learned potential PET-MAD, and partly relaxed in r²SCAN with the channel's inner planes held. The barriers use this stack's line-up, HSE06 edges for the channel, and dielectric-dependent PBE0 edges for the vibrating glass. The channel is two mirrored halves, whose backs are capped with hydrogen and face each other across a gap.", "check_against_measurements": {"summary": "Barriers for holes were compared with 18 photoemission values from three groups, mostly of simple oxides on GaN. A change of insulator within one group's values was 0.63 eV off, against 1.03 eV for predicting no change, but among the metal oxides alone it was hardly better than predicting no change. Barriers for electrons failed the same check (1.6 eV off, no better than no change), and oxynitrides, the interface's own dipole and the other properties are unchecked.", "properties": {"barrier for holes": {"bar": "missed, with an error in a change of 0.63 eV, where 0.5 was allowed and predicting no change gives 1.03", "least_change_taken_as_resolved": "0.65 eV"}}, "failed": {"barrier for electrons": "an error in a change of 1.63 eV, against a bar of 0.50 and 1.60 for predicting no change"}}, "known_limit": "Against 12 measured cases on GaN and SiC, ten of this method's conduction edges were within about 0.8 eV, as often high as low. MgO's was about 3 eV too low, and that of an oxide of Al and Ti 1.5 eV too high. So a change in the barrier for electrons between insulators was no better than predicting none.", "caveats": ["By our own rule, a cell is partly crystallised if its cations' strongest Bragg peak is over half a perfect crystal's. Glassy ones have 0.15 to 0.4 of it, and some lie between.", "The hybrid's gaps of these glasses can miss those of real films by about 2 eV either way. Silica's is 9.9 eV against a measured 8.9 (Afanas'ev and Stesmans, 2000), and MgO's barriers on GaN are 2.3 eV for holes and 0.1 for electrons, against a measured 1.2 and 2.8 (Supardan and colleagues, 2019)."], "caution": "Some of these results are doubtful; see the notes after them.", "quench_ps": 13.8, "partly_crystallised": true, "strongest_bragg_peak_of_the_cations": 0.587, "barriers_ev": {"electrons": 0.0, "holes": 0.416}, "r2scan_gap_at_one_k_point_ev": 0.928, "largest_force_left_ev_angstrom": 0.186, "structure_from_learned_potential": {"lattice_angstrom": [[9.228, 5.328, 0.0], [-9.228, 5.328, 0.0], [0.0, 0.0, 46.034]], "sites_fractional": [["Si", 0.0024, 0.509, 0.5965], ["Si", 0.1671, 0.8392, 0.5985], ["Si", 0.994, 0.0007, 0.5961], ["Si", 0.1696, 0.3326, 0.5953], ["Si", 0.3354, 0.6698, 0.598], ["Si", 0.3384, 0.1702, 0.5966], ["Si", 0.4998, 0.5016, 0.5904], ["Si", 0.6648, 0.8368, 0.5939], ["Si", 0.5055, 0.0052, 0.5986], ["Si", 0.6705, 0.3411, 0.5964], ["Si", 0.829, 0.6687, 0.5965], ["Si", 0.8385, 0.1821, 0.5948], ["C", 0.1696, 0.673, 0.583], ["C", 0.3362, 0.0032, 0.5832], ["C", 0.1673, 0.1651, 0.5823], ["C", 0.3324, 0.5024, 0.5815], ["C", 0.4988, 0.8362, 0.582], ["C", 0.5016, 0.3353, 0.5813], ["C", 0.6668, 0.6703, 0.5806], ["C", 0.8322, 0.0068, 0.5817], ["C", 0.6674, 0.1726, 0.5821], ["C", 0.835, 0.5056, 0.582], ["C", 0.9979, 0.8351, 0.583], ["C", 0.0074, 0.343, 0.5816], ["Si", 0.1675, 0.6682, 0.5417], ["Si", 0.3337, 0.0, 0.5418], ["Si", 0.1666, 0.1657, 0.5411], ["Si", 0.3328, 0.5007, 0.5404], ["Si", 0.499, 0.8342, 0.5412], ["Si", 0.5001, 0.333, 0.5403], ["Si", 0.6668, 0.6671, 0.5399], ["Si", 0.8331, 0.0014, 0.5408], ["Si", 0.6662, 0.1672, 0.5412], ["Si", 0.834, 0.501, 0.5411], ["Si", 0.0, 0.8334, 0.5415], ["Si", 0.0014, 0.3354, 0.5408], ["C", 0.1667, 0.5, 0.5271], ["C", 0.3333, 0.8333, 0.5271], ["C", 0.1667, 1.0, 0.5271], ["C", 0.3333, 0.3333, 0.5271], ["C", 0.5, 0.6667, 0.5271], ["C", 0.5, 0.1667, 0.5271], ["C", 0.6667, 0.5, 0.5271], ["C", 0.8333, 0.8333, 0.5271], ["C", 0.6667, 1.0, 0.5271], ["C", 0.8333, 0.3333, 0.5271], ["C", 0.0, 0.6667, 0.5271], ["C", 0.0, 0.1667, 0.5271], ["Si", 0.1667, 0.5, 0.4859], ["Si", 0.3333, 0.8333, 0.4859], ["Si", 0.1667, 1.0, 0.4859], ["Si", 0.3333, 0.3333, 0.4859], ["Si", 0.5, 0.6667, 0.4859], ["Si", 0.5, 0.1667, 0.4859], ["Si", 0.6667, 0.5, 0.4859], ["Si", 0.8333, 0.8333, 0.4859], ["Si", 0.6667, 1.0, 0.4859], ["Si", 0.8333, 0.3333, 0.4859], ["Si", 0.0, 0.6667, 0.4859], ["Si", 0.0, 0.1667, 0.4859], ["C", 0.1667, 0.6667, 0.4722], ["C", 0.3333, 0.0, 0.4722], ["C", 0.1667, 0.1667, 0.4722], ["C", 0.3333, 0.5, 0.4722], ["C", 0.5, 0.8333, 0.4722], ["C", 0.5, 0.3333, 0.4722], ["C", 0.6667, 0.6667, 0.4722], ["C", 0.8333, 0.0, 0.4722], ["C", 0.6667, 0.1667, 0.4722], ["C", 0.8333, 0.5, 0.4722], ["C", 0.0, 0.8333, 0.4722], ["C", 0.0, 0.3333, 0.4722], ["Si", 0.1667, 0.6667, 0.4312], ["Si", 0.3333, 0.0, 0.4312], ["Si", 0.1667, 0.1667, 0.4312], ["Si", 0.3333, 0.5, 0.4312], ["Si", 0.5, 0.8333, 0.4312], ["Si", 0.5, 0.3333, 0.4312], ["Si", 0.6667, 0.6667, 0.4312], ["Si", 0.8333, 0.0, 0.4312], ["Si", 0.6667, 0.1667, 0.4312], ["Si", 0.8333, 0.5, 0.4312], ["Si", 0.0, 0.8333, 0.4312], ["Si", 0.0, 0.3333, 0.4312], ["C", 1.0, 0.5, 0.4177], ["C", 0.1667, 0.8333, 0.4177], ["C", 0.0, 0.0, 0.4177], ["C", 0.1667, 0.3333, 0.4177], ["C", 0.3333, 0.6667, 0.4177], ["C", 0.3333, 0.1667, 0.4177], ["C", 0.5, 0.5, 0.4177], ["C", 0.6667, 0.8333, 0.4177], ["C", 0.5, 1.0, 0.4177], ["C", 0.6667, 0.3333, 0.4177], ["C", 0.8333, 0.6667, 0.4177], ["C", 0.8333, 0.1667, 0.4177], ["Si", 1.0, 0.5, 0.3765], ["Si", 0.1667, 0.8333, 0.3765], ["Si", 0.0, 0.0, 0.3765], ["Si", 0.1667, 0.3333, 0.3765], ["Si", 0.3333, 0.6667, 0.3765], ["Si", 0.3333, 0.1667, 0.3765], ["Si", 0.5, 0.5, 0.3765], ["Si", 0.6667, 0.8333, 0.3765], ["Si", 0.5, 1.0, 0.3765], ["Si", 0.6667, 0.3333, 0.3765], ["Si", 0.8333, 0.6667, 0.3765], ["Si", 0.8333, 0.1667, 0.3765], ["C", 0.1667, 0.6667, 0.3628], ["C", 0.3333, 0.0, 0.3628], ["C", 0.1667, 0.1667, 0.3628], ["C", 0.3333, 0.5, 0.3628], ["C", 0.5, 0.8333, 0.3628], ["C", 0.5, 0.3333, 0.3628], ["C", 0.6667, 0.6667, 0.3628], ["C", 0.8333, 0.0, 0.3628], ["C", 0.6667, 0.1667, 0.3628], ["C", 0.8333, 0.5, 0.3628], ["C", 0.0, 0.8333, 0.3628], ["C", 0.0, 0.3333, 0.3628], ["H", 0.1667, 0.6667, 0.3396], ["H", 0.3333, 0.0, 0.3396], ["H", 0.1667, 0.1667, 0.3396], ["H", 0.3333, 0.5, 0.3396], ["H", 0.5, 0.8333, 0.3396], ["H", 0.5, 0.3333, 0.3396], ["H", 0.6667, 0.6667, 0.3396], ["H", 0.8333, 0.0, 0.3396], ["H", 0.6667, 0.1667, 0.3396], ["H", 0.8333, 0.5, 0.3396], ["H", 0.0, 0.8333, 0.3396], ["H", 0.0, 0.3333, 0.3396], ["Si", 0.0013, 0.5007, 0.0061], ["Si", 0.1658, 0.8313, 0.9998], ["Si", 0.9968, 0.9963, 0.9994], ["Si", 0.1634, 0.3291, 0.0001], ["Si", 0.3238, 0.6556, 0.9968], ["Si", 0.3306, 0.165, 0.0086], ["Si", 0.4967, 0.498, 0.9985], ["Si", 0.663, 0.8334, 0.997], ["Si", 0.5003, 0.0052, 0.9985], ["Si", 0.6681, 0.3339, 0.9997], ["Si", 0.836, 0.6678, 0.9985], ["Si", 0.8302, 0.1695, 0.9997], ["C", 0.1672, 0.6676, 0.0145], ["C", 0.3322, 0.9987, 0.0141], ["C", 0.163, 0.1633, 0.0146], ["C", 0.3311, 0.4957, 0.0133], ["C", 0.4946, 0.8318, 0.0112], ["C", 0.4997, 0.3329, 0.0135], ["C", 0.6658, 0.666, 0.0119], ["C", 0.831, 0.0005, 0.0125], ["C", 0.6649, 0.1677, 0.014], ["C", 0.8322, 0.5003, 0.0141], ["C", 0.9999, 0.8325, 0.0136], ["C", 0.9995, 0.3321, 0.0145], ["Si", 0.1673, 0.667, 0.0552], ["Si", 0.3333, 0.9989, 0.0555], ["Si", 0.1654, 0.1661, 0.0558], ["Si", 0.3335, 0.5003, 0.0542], ["Si", 0.4994, 0.8329, 0.0532], ["Si", 0.5007, 0.3342, 0.0553], ["Si", 0.6665, 0.6674, 0.0536], ["Si", 0.8319, 0.9993, 0.0539], ["Si", 0.6664, 0.1663, 0.0546], ["Si", 0.8333, 0.5004, 0.0552], ["Si", 0.9993, 0.8328, 0.0544], ["Si", 0.0, 0.3332, 0.0554], ["C", 0.1667, 0.5, 0.0683], ["C", 0.3333, 0.8333, 0.0683], ["C", 0.1667, 1.0, 0.0683], ["C", 0.3333, 0.3333, 0.0683], ["C", 0.5, 0.6667, 0.0683], ["C", 0.5, 0.1667, 0.0683], ["C", 0.6667, 0.5, 0.0683], ["C", 0.8333, 0.8333, 0.0683], ["C", 0.6667, 1.0, 0.0683], ["C", 0.8333, 0.3333, 0.0683], ["C", 0.0, 0.6667, 0.0683], ["C", 0.0, 0.1667, 0.0683], ["Si", 0.1667, 0.5, 0.1094], ["Si", 0.3333, 0.8333, 0.1094], ["Si", 0.1667, 1.0, 0.1094], ["Si", 0.3333, 0.3333, 0.1094], ["Si", 0.5, 0.6667, 0.1094], ["Si", 0.5, 0.1667, 0.1094], ["Si", 0.6667, 0.5, 0.1094], ["Si", 0.8333, 0.8333, 0.1094], ["Si", 0.6667, 1.0, 0.1094], ["Si", 0.8333, 0.3333, 0.1094], ["Si", 0.0, 0.6667, 0.1094], ["Si", 0.0, 0.1667, 0.1094], ["C", 0.1667, 0.6667, 0.1231], ["C", 0.3333, 0.0, 0.1231], ["C", 0.1667, 0.1667, 0.1231], ["C", 0.3333, 0.5, 0.1231], ["C", 0.5, 0.8333, 0.1231], ["C", 0.5, 0.3333, 0.1231], ["C", 0.6667, 0.6667, 0.1231], ["C", 0.8333, 0.0, 0.1231], ["C", 0.6667, 0.1667, 0.1231], ["C", 0.8333, 0.5, 0.1231], ["C", 0.0, 0.8333, 0.1231], ["C", 0.0, 0.3333, 0.1231], ["Si", 0.1667, 0.6667, 0.1641], ["Si", 0.3333, 0.0, 0.1641], ["Si", 0.1667, 0.1667, 0.1641], ["Si", 0.3333, 0.5, 0.1641], ["Si", 0.5, 0.8333, 0.1641], ["Si", 0.5, 0.3333, 0.1641], ["Si", 0.6667, 0.6667, 0.1641], ["Si", 0.8333, 0.0, 0.1641], ["Si", 0.6667, 0.1667, 0.1641], ["Si", 0.8333, 0.5, 0.1641], ["Si", 0.0, 0.8333, 0.1641], ["Si", 0.0, 0.3333, 0.1641], ["C", 1.0, 0.5, 0.1776], ["C", 0.1667, 0.8333, 0.1776], ["C", 0.0, 0.0, 0.1776], ["C", 0.1667, 0.3333, 0.1776], ["C", 0.3333, 0.6667, 0.1776], ["C", 0.3333, 0.1667, 0.1776], ["C", 0.5, 0.5, 0.1776], ["C", 0.6667, 0.8333, 0.1776], ["C", 0.5, 1.0, 0.1776], ["C", 0.6667, 0.3333, 0.1776], ["C", 0.8333, 0.6667, 0.1776], ["C", 0.8333, 0.1667, 0.1776], ["Si", 1.0, 0.5, 0.2188], ["Si", 0.1667, 0.8333, 0.2188], ["Si", 0.0, 0.0, 0.2188], ["Si", 0.1667, 0.3333, 0.2188], ["Si", 0.3333, 0.6667, 0.2188], ["Si", 0.3333, 0.1667, 0.2188], ["Si", 0.5, 0.5, 0.2188], ["Si", 0.6667, 0.8333, 0.2188], ["Si", 0.5, 1.0, 0.2188], ["Si", 0.6667, 0.3333, 0.2188], ["Si", 0.8333, 0.6667, 0.2188], ["Si", 0.8333, 0.1667, 0.2188], ["C", 0.1667, 0.6667, 0.2325], ["C", 0.3333, 0.0, 0.2325], ["C", 0.1667, 0.1667, 0.2325], ["C", 0.3333, 0.5, 0.2325], ["C", 0.5, 0.8333, 0.2325], ["C", 0.5, 0.3333, 0.2325], ["C", 0.6667, 0.6667, 0.2325], ["C", 0.8333, 0.0, 0.2325], ["C", 0.6667, 0.1667, 0.2325], ["C", 0.8333, 0.5, 0.2325], ["C", 0.0, 0.8333, 0.2325], ["C", 0.0, 0.3333, 0.2325], ["H", 0.1667, 0.6667, 0.2557], ["H", 0.3333, 0.0, 0.2557], ["H", 0.1667, 0.1667, 0.2557], ["H", 0.3333, 0.5, 0.2557], ["H", 0.5, 0.8333, 0.2557], ["H", 0.5, 0.3333, 0.2557], ["H", 0.6667, 0.6667, 0.2557], ["H", 0.8333, 0.0, 0.2557], ["H", 0.6667, 0.1667, 0.2557], ["H", 0.8333, 0.5, 0.2557], ["H", 0.0, 0.8333, 0.2557], ["H", 0.0, 0.3333, 0.2557], ["La", 0.1169, 0.706, 0.8643], ["O", 0.1814, 0.8326, 0.9652], ["La", 0.6759, 0.661, 0.9285], ["N", 0.3839, 0.012, 0.8197], ["O", 0.0014, 0.5214, 0.6321], ["O", 0.6248, 0.9338, 0.8206], ["La", 0.8067, 0.8205, 0.727], ["O", 0.7682, 0.0307, 0.7509], ["O", 0.3541, 0.2215, 0.7029], ["N", 0.9382, 0.4549, 0.8506], ["O", 0.2515, 0.1257, 0.7756], ["O", 0.0297, 0.9025, 0.7005], ["O", 0.4728, 0.6665, 0.9066], ["O", 0.6733, 0.6462, 0.8472], ["O", 0.1834, 0.3192, 0.8517], ["La", 0.5501, 0.2022, 0.6672], ["Zr", 0.7988, 0.0408, 0.7939], ["N", 0.5703, 0.4054, 0.7646], ["O", 0.3937, 0.5641, 0.8066], ["O", 0.356, 0.1849, 0.6321], ["La", 0.3613, 0.7647, 0.802], ["O", 0.6606, 0.8339, 0.9617], ["O", 0.1809, 0.4277, 0.7507], ["O", 0.0023, 0.9967, 0.9646], ["O", 0.3017, 0.8413, 0.754], ["Zr", 0.473, 0.2303, 0.7956], ["O", 0.8448, 0.1033, 0.8727], ["La", 0.41, 0.8218, 0.932], ["O", 0.6926, 0.1261, 0.6992], ["N", 0.4291, 0.3286, 0.8261], ["La", 0.8411, 0.8886, 0.8572], ["N", 0.8826, 0.9196, 0.8014], ["Zr", 0.76, 0.4908, 0.7392], ["O", 0.5675, 0.7188, 0.7542], ["O", 0.8511, 0.6656, 0.9635], ["N", 0.2908, 0.6235, 0.9611], ["La", 0.9158, 0.4693, 0.9357], ["Zr", 0.9011, 0.4096, 0.8068], ["Zr", 0.3288, 0.8325, 0.6559], ["O", 0.9226, 0.6393, 0.9019], ["N", 0.0495, 0.3644, 0.9088], ["Zr", 0.5649, 0.077, 0.8414], ["O", 0.9758, 0.0004, 0.6315], ["O", 0.6685, 0.3542, 0.6312], ["O", 0.6619, 0.8257, 0.6291], ["O", 0.3247, 0.7039, 0.8502], ["O", 0.8599, 0.8825, 0.9075], ["O", 0.087, 0.6357, 0.8002], ["La", 0.2802, 0.1374, 0.8626], ["O", 0.9044, 0.4763, 0.707], ["N", 0.515, 0.0064, 0.636], ["La", 0.6966, 0.429, 0.8663], ["O", 0.1409, 0.296, 0.966], ["O", 0.8319, 0.1925, 0.9651], ["La", 0.5485, 0.6183, 0.6564], ["N", 0.1661, 0.8433, 0.636], ["La", 0.2881, 0.4323, 0.9293], ["La", 0.9604, 0.6706, 0.6665], ["O", 0.6785, 0.5728, 0.7072], ["La", 0.0816, 0.8763, 0.7959], ["Zr", 0.9978, 0.3102, 0.8672], ["La", 0.6368, 0.6264, 0.7935], ["La", 0.0746, 0.883, 0.9271], ["La", 0.1344, 0.4571, 0.6632], ["O", 0.0693, 0.9001, 0.8472], ["La", 0.7759, 0.0269, 0.6584], ["O", 0.4955, 0.029, 0.9638], ["N", 0.3406, 0.6617, 0.6353], ["La", 0.5299, 0.9017, 0.7238], ["O", 0.2506, 0.8546, 0.9021], ["O", 0.3548, 0.5031, 0.6865], ["O", 0.2392, 0.145, 0.9123], ["O", 0.3938, 0.9721, 0.6938], ["O", 0.1821, 0.325, 0.6306], ["N", 0.8764, 0.6837, 0.7587], ["La", 0.1624, 0.1263, 0.6624], ["O", 0.8528, 0.2126, 0.6294], ["La", 0.216, 0.3277, 0.7981], ["La", 0.1156, 0.6063, 0.7404], ["O", 0.0102, 0.2019, 0.687], ["La", 0.9184, 0.11, 0.93], ["La", 0.2462, 0.0059, 0.7259], ["La", 0.9027, 0.2523, 0.7244], ["O", 0.8053, 0.6639, 0.6318], ["O", 0.5196, 0.4303, 0.8994], ["O", 0.6766, 0.3506, 0.965], ["O", 0.7306, 0.3298, 0.9081], ["O", 0.9559, 0.2501, 0.807], ["O", 0.1873, 0.6828, 0.6902], ["La", 0.4092, 0.4439, 0.7282], ["O", 0.8725, 0.3982, 0.7617], ["N", 0.6766, 0.2637, 0.8178], ["La", 0.5039, 0.226, 0.9275], ["O", 0.504, 0.1559, 0.8756], ["La", 0.4217, 0.5514, 0.8597], ["O", 0.4907, 0.4814, 0.9634], ["O", 0.6398, 0.8211, 0.6916]]}, "structure_after_r2scan": {"lattice_angstrom": [[9.228, 5.328, 0.0], [-9.228, 5.328, 0.0], [0.0, 0.0, 46.034]], "sites_fractional": [["Si", 0.002, 0.5057, 0.5963], ["Si", 0.1666, 0.8363, 0.5982], ["Si", 0.9946, 0.9991, 0.5958], ["Si", 0.1673, 0.3289, 0.595], ["Si", 0.3353, 0.6687, 0.5977], ["Si", 0.3366, 0.1673, 0.5961], ["Si", 0.4986, 0.499, 0.5855], ["Si", 0.6643, 0.8364, 0.5937], ["Si", 0.5037, 0.003, 0.598], ["Si", 0.6703, 0.3395, 0.5964], ["Si", 0.8306, 0.6666, 0.5962], ["Si", 0.8358, 0.1781, 0.5949], ["C", 0.169, 0.6703, 0.5827], ["C", 0.335, 0.0012, 0.5829], ["C", 0.1667, 0.1635, 0.5819], ["C", 0.3317, 0.5001, 0.5815], ["C", 0.4986, 0.8348, 0.5817], ["C", 0.5012, 0.3335, 0.581], ["C", 0.6662, 0.6683, 0.5808], ["C", 0.8321, 0.0047, 0.5817], ["C", 0.6663, 0.1711, 0.582], ["C", 0.8348, 0.5033, 0.5819], ["C", 0.9978, 0.8335, 0.5828], ["C", 0.0053, 0.3395, 0.5817], ["Si", 0.1674, 0.6681, 0.5417], ["Si", 0.3331, 0.9994, 0.5417], ["Si", 0.166, 0.1648, 0.541], ["Si", 0.332, 0.5003, 0.5398], ["Si", 0.499, 0.8344, 0.5411], ["Si", 0.5001, 0.332, 0.5397], ["Si", 0.6674, 0.6674, 0.5394], ["Si", 0.833, 0.0015, 0.5408], ["Si", 0.6663, 0.1671, 0.5413], ["Si", 0.8344, 0.5006, 0.5411], ["Si", 0.0004, 0.833, 0.5415], ["Si", 0.0008, 0.3345, 0.5409], ["C", 0.1667, 0.5, 0.5271], ["C", 0.3333, 0.8333, 0.5271], ["C", 0.1667, 1.0, 0.5271], ["C", 0.3333, 0.3333, 0.5271], ["C", 0.5, 0.6667, 0.5271], ["C", 0.5, 0.1667, 0.5271], ["C", 0.6667, 0.5, 0.5271], ["C", 0.8333, 0.8333, 0.5271], ["C", 0.6667, 1.0, 0.5271], ["C", 0.8333, 0.3333, 0.5271], ["C", 0.0, 0.6667, 0.5271], ["C", 0.0, 0.1667, 0.5271], ["Si", 0.1667, 0.5, 0.4859], ["Si", 0.3333, 0.8333, 0.4859], ["Si", 0.1667, 1.0, 0.4859], ["Si", 0.3333, 0.3333, 0.4859], ["Si", 0.5, 0.6667, 0.4859], ["Si", 0.5, 0.1667, 0.4859], ["Si", 0.6667, 0.5, 0.4859], ["Si", 0.8333, 0.8333, 0.4859], ["Si", 0.6667, 1.0, 0.4859], ["Si", 0.8333, 0.3333, 0.4859], ["Si", 0.0, 0.6667, 0.4859], ["Si", 0.0, 0.1667, 0.4859], ["C", 0.1667, 0.6667, 0.4722], ["C", 0.3333, 0.0, 0.4722], ["C", 0.1667, 0.1667, 0.4722], ["C", 0.3333, 0.5, 0.4722], ["C", 0.5, 0.8333, 0.4722], ["C", 0.5, 0.3333, 0.4722], ["C", 0.6667, 0.6667, 0.4722], ["C", 0.8333, 0.0, 0.4722], ["C", 0.6667, 0.1667, 0.4722], ["C", 0.8333, 0.5, 0.4722], ["C", 0.0, 0.8333, 0.4722], ["C", 0.0, 0.3333, 0.4722], ["Si", 0.1667, 0.6667, 0.4312], ["Si", 0.3333, 0.0, 0.4312], ["Si", 0.1667, 0.1667, 0.4312], ["Si", 0.3333, 0.5, 0.4312], ["Si", 0.5, 0.8333, 0.4312], ["Si", 0.5, 0.3333, 0.4312], ["Si", 0.6667, 0.6667, 0.4312], ["Si", 0.8333, 0.0, 0.4312], ["Si", 0.6667, 0.1667, 0.4312], ["Si", 0.8333, 0.5, 0.4312], ["Si", 0.0, 0.8333, 0.4312], ["Si", 0.0, 0.3333, 0.4312], ["C", 1.0, 0.5, 0.4177], ["C", 0.1667, 0.8333, 0.4177], ["C", 0.0, 0.0, 0.4177], ["C", 0.1667, 0.3333, 0.4177], ["C", 0.3333, 0.6667, 0.4177], ["C", 0.3333, 0.1667, 0.4177], ["C", 0.5, 0.5, 0.4177], ["C", 0.6667, 0.8333, 0.4177], ["C", 0.5, 1.0, 0.4177], ["C", 0.6667, 0.3333, 0.4177], ["C", 0.8333, 0.6667, 0.4177], ["C", 0.8333, 0.1667, 0.4177], ["Si", 1.0, 0.5, 0.3765], ["Si", 0.1667, 0.8333, 0.3765], ["Si", 0.0, 0.0, 0.3765], ["Si", 0.1667, 0.3333, 0.3765], ["Si", 0.3333, 0.6667, 0.3765], ["Si", 0.3333, 0.1667, 0.3765], ["Si", 0.5, 0.5, 0.3765], ["Si", 0.6667, 0.8333, 0.3765], ["Si", 0.5, 1.0, 0.3765], ["Si", 0.6667, 0.3333, 0.3765], ["Si", 0.8333, 0.6667, 0.3765], ["Si", 0.8333, 0.1667, 0.3765], ["C", 0.1667, 0.6667, 0.3628], ["C", 0.3333, 0.0, 0.3628], ["C", 0.1667, 0.1667, 0.3628], ["C", 0.3333, 0.5, 0.3628], ["C", 0.5, 0.8333, 0.3628], ["C", 0.5, 0.3333, 0.3628], ["C", 0.6667, 0.6667, 0.3628], ["C", 0.8333, 0.0, 0.3628], ["C", 0.6667, 0.1667, 0.3628], ["C", 0.8333, 0.5, 0.3628], ["C", 0.0, 0.8333, 0.3628], ["C", 0.0, 0.3333, 0.3628], ["H", 0.1667, 0.6667, 0.3396], ["H", 0.3333, 0.0, 0.3396], ["H", 0.1667, 0.1667, 0.3396], ["H", 0.3333, 0.5, 0.3396], ["H", 0.5, 0.8333, 0.3396], ["H", 0.5, 0.3333, 0.3396], ["H", 0.6667, 0.6667, 0.3396], ["H", 0.8333, 0.0, 0.3396], ["H", 0.6667, 0.1667, 0.3396], ["H", 0.8333, 0.5, 0.3396], ["H", 0.0, 0.8333, 0.3396], ["H", 0.0, 0.3333, 0.3396], ["Si", 0.0026, 0.4998, 0.0085], ["Si", 0.1673, 0.8317, 0.9999], ["Si", 0.9991, 0.9944, 0.9992], ["Si", 0.1643, 0.3268, 0.0003], ["Si", 0.3232, 0.6515, 0.9968], ["Si", 0.3318, 0.164, 0.0085], ["Si", 0.4961, 0.4955, 0.9982], ["Si", 0.6644, 0.8321, 0.9962], ["Si", 0.5007, 0.0012, 0.998], ["Si", 0.667, 0.3307, 0.9989], ["Si", 0.8374, 0.6665, 0.998], ["Si", 0.8304, 0.1695, 0.9997], ["C", 0.1681, 0.6668, 0.0145], ["C", 0.3338, 0.998, 0.014], ["C", 0.1639, 0.1614, 0.0147], ["C", 0.3315, 0.4937, 0.0135], ["C", 0.4953, 0.8289, 0.0109], ["C", 0.5008, 0.3321, 0.0135], ["C", 0.6667, 0.6644, 0.0113], ["C", 0.8325, 1.0, 0.0119], ["C", 0.6642, 0.1654, 0.0137], ["C", 0.8327, 0.4981, 0.0134], ["C", 0.0001, 0.8304, 0.0136], ["C", 0.0003, 0.3315, 0.0146], ["Si", 0.1676, 0.6673, 0.0554], ["Si", 0.3335, 0.9992, 0.0554], ["Si", 0.1658, 0.1657, 0.0557], ["Si", 0.3338, 0.4998, 0.0541], ["Si", 0.4996, 0.8322, 0.0529], ["Si", 0.5005, 0.3335, 0.0552], ["Si", 0.6666, 0.6674, 0.0532], ["Si", 0.8319, 0.999, 0.0535], ["Si", 0.6658, 0.1656, 0.0543], ["Si", 0.8329, 0.4998, 0.0552], ["Si", 0.9992, 0.8326, 0.0543], ["Si", 0.0002, 0.3329, 0.0557], ["C", 0.1667, 0.5, 0.0683], ["C", 0.3333, 0.8333, 0.0683], ["C", 0.1667, 1.0, 0.0683], ["C", 0.3333, 0.3333, 0.0683], ["C", 0.5, 0.6667, 0.0683], ["C", 0.5, 0.1667, 0.0683], ["C", 0.6667, 0.5, 0.0683], ["C", 0.8333, 0.8333, 0.0683], ["C", 0.6667, 1.0, 0.0683], ["C", 0.8333, 0.3333, 0.0683], ["C", 0.0, 0.6667, 0.0683], ["C", 0.0, 0.1667, 0.0683], ["Si", 0.1667, 0.5, 0.1094], ["Si", 0.3333, 0.8333, 0.1094], ["Si", 0.1667, 1.0, 0.1094], ["Si", 0.3333, 0.3333, 0.1094], ["Si", 0.5, 0.6667, 0.1094], ["Si", 0.5, 0.1667, 0.1094], ["Si", 0.6667, 0.5, 0.1094], ["Si", 0.8333, 0.8333, 0.1094], ["Si", 0.6667, 1.0, 0.1094], ["Si", 0.8333, 0.3333, 0.1094], ["Si", 0.0, 0.6667, 0.1094], ["Si", 0.0, 0.1667, 0.1094], ["C", 0.1667, 0.6667, 0.1231], ["C", 0.3333, 0.0, 0.1231], ["C", 0.1667, 0.1667, 0.1231], ["C", 0.3333, 0.5, 0.1231], ["C", 0.5, 0.8333, 0.1231], ["C", 0.5, 0.3333, 0.1231], ["C", 0.6667, 0.6667, 0.1231], ["C", 0.8333, 0.0, 0.1231], ["C", 0.6667, 0.1667, 0.1231], ["C", 0.8333, 0.5, 0.1231], ["C", 0.0, 0.8333, 0.1231], ["C", 0.0, 0.3333, 0.1231], ["Si", 0.1667, 0.6667, 0.1641], ["Si", 0.3333, 0.0, 0.1641], ["Si", 0.1667, 0.1667, 0.1641], ["Si", 0.3333, 0.5, 0.1641], ["Si", 0.5, 0.8333, 0.1641], ["Si", 0.5, 0.3333, 0.1641], ["Si", 0.6667, 0.6667, 0.1641], ["Si", 0.8333, 0.0, 0.1641], ["Si", 0.6667, 0.1667, 0.1641], ["Si", 0.8333, 0.5, 0.1641], ["Si", 0.0, 0.8333, 0.1641], ["Si", 0.0, 0.3333, 0.1641], ["C", 1.0, 0.5, 0.1776], ["C", 0.1667, 0.8333, 0.1776], ["C", 0.0, 0.0, 0.1776], ["C", 0.1667, 0.3333, 0.1776], ["C", 0.3333, 0.6667, 0.1776], ["C", 0.3333, 0.1667, 0.1776], ["C", 0.5, 0.5, 0.1776], ["C", 0.6667, 0.8333, 0.1776], ["C", 0.5, 1.0, 0.1776], ["C", 0.6667, 0.3333, 0.1776], ["C", 0.8333, 0.6667, 0.1776], ["C", 0.8333, 0.1667, 0.1776], ["Si", 1.0, 0.5, 0.2188], ["Si", 0.1667, 0.8333, 0.2188], ["Si", 0.0, 0.0, 0.2188], ["Si", 0.1667, 0.3333, 0.2188], ["Si", 0.3333, 0.6667, 0.2188], ["Si", 0.3333, 0.1667, 0.2188], ["Si", 0.5, 0.5, 0.2188], ["Si", 0.6667, 0.8333, 0.2188], ["Si", 0.5, 1.0, 0.2188], ["Si", 0.6667, 0.3333, 0.2188], ["Si", 0.8333, 0.6667, 0.2188], ["Si", 0.8333, 0.1667, 0.2188], ["C", 0.1667, 0.6667, 0.2325], ["C", 0.3333, 0.0, 0.2325], ["C", 0.1667, 0.1667, 0.2325], ["C", 0.3333, 0.5, 0.2325], ["C", 0.5, 0.8333, 0.2325], ["C", 0.5, 0.3333, 0.2325], ["C", 0.6667, 0.6667, 0.2325], ["C", 0.8333, 0.0, 0.2325], ["C", 0.6667, 0.1667, 0.2325], ["C", 0.8333, 0.5, 0.2325], ["C", 0.0, 0.8333, 0.2325], ["C", 0.0, 0.3333, 0.2325], ["H", 0.1667, 0.6667, 0.2557], ["H", 0.3333, 0.0, 0.2557], ["H", 0.1667, 0.1667, 0.2557], ["H", 0.3333, 0.5, 0.2557], ["H", 0.5, 0.8333, 0.2557], ["H", 0.5, 0.3333, 0.2557], ["H", 0.6667, 0.6667, 0.2557], ["H", 0.8333, 0.0, 0.2557], ["H", 0.6667, 0.1667, 0.2557], ["H", 0.8333, 0.5, 0.2557], ["H", 0.0, 0.8333, 0.2557], ["H", 0.0, 0.3333, 0.2557], ["La", 0.1121, 0.6713, 0.8611], ["O", 0.1875, 0.8344, 0.9655], ["La", 0.6697, 0.635, 0.9271], ["N", 0.38, 0.9891, 0.8181], ["O", 0.9995, 0.5138, 0.6319], ["O", 0.6088, 0.9004, 0.8162], ["La", 0.8131, 0.8046, 0.7265], ["O", 0.7722, 0.0069, 0.7526], ["O", 0.3615, 0.205, 0.7017], ["N", 0.9352, 0.423, 0.8501], ["O", 0.2551, 0.1104, 0.7744], ["O", 0.0326, 0.9012, 0.6987], ["O", 0.4662, 0.6442, 0.9068], ["O", 0.6683, 0.6182, 0.8466], ["O", 0.1799, 0.2913, 0.8503], ["La", 0.5577, 0.1925, 0.6671], ["Zr", 0.8015, 0.0157, 0.7957], ["N", 0.5793, 0.3899, 0.7631], ["O", 0.3947, 0.5397, 0.8053], ["O", 0.3572, 0.1836, 0.6314], ["La", 0.3602, 0.7389, 0.8003], ["O", 0.6662, 0.8358, 0.9607], ["O", 0.1859, 0.411, 0.7498], ["O", 0.0072, 0.9896, 0.9643], ["O", 0.3065, 0.8241, 0.7534], ["Zr", 0.4788, 0.212, 0.7944], ["O", 0.8268, 0.0696, 0.8607], ["La", 0.4031, 0.8028, 0.9317], ["O", 0.6997, 0.1097, 0.7004], ["N", 0.4385, 0.3103, 0.8255], ["La", 0.8429, 0.8534, 0.8568], ["N", 0.879, 0.8851, 0.8009], ["Zr", 0.7687, 0.4759, 0.7365], ["O", 0.5656, 0.6893, 0.7517], ["O", 0.854, 0.6615, 0.9629], ["N", 0.2866, 0.6119, 0.9613], ["La", 0.9026, 0.4393, 0.9329], ["Zr", 0.8996, 0.3838, 0.8056], ["Zr", 0.3282, 0.8254, 0.6555], ["O", 0.8712, 0.5983, 0.9001], ["N", 0.0333, 0.3194, 0.9079], ["Zr", 0.5629, 0.048, 0.8395], ["O", 0.9809, 0.0003, 0.6312], ["O", 0.663, 0.3535, 0.6312], ["O", 0.6634, 0.8233, 0.6287], ["O", 0.3221, 0.6762, 0.849], ["O", 0.8531, 0.8683, 0.9077], ["O", 0.082, 0.6179, 0.8014], ["La", 0.2839, 0.1108, 0.8606], ["O", 0.9092, 0.4528, 0.7052], ["N", 0.51, 0.0003, 0.6353], ["La", 0.6919, 0.4023, 0.8658], ["O", 0.1389, 0.2879, 0.9665], ["O", 0.8354, 0.1991, 0.9653], ["La", 0.5561, 0.6157, 0.6561], ["N", 0.1661, 0.837, 0.6357], ["La", 0.2796, 0.4192, 0.9296], ["La", 0.9568, 0.6603, 0.6663], ["O", 0.6937, 0.5608, 0.7039], ["La", 0.0895, 0.8572, 0.7946], ["Zr", 0.9903, 0.2745, 0.8653], ["La", 0.6363, 0.6041, 0.7924], ["La", 0.0624, 0.8518, 0.9269], ["La", 0.1325, 0.449, 0.6636], ["O", 0.0709, 0.8735, 0.8473], ["La", 0.7855, 0.0215, 0.659], ["O", 0.4962, 0.0176, 0.963], ["N", 0.3413, 0.6573, 0.6348], ["La", 0.5362, 0.8868, 0.7239], ["O", 0.2077, 0.7697, 0.9051], ["O", 0.3579, 0.4841, 0.6848], ["O", 0.2418, 0.0932, 0.9113], ["O", 0.4027, 0.9599, 0.6937], ["O", 0.1812, 0.3226, 0.6301], ["N", 0.9045, 0.6722, 0.7532], ["La", 0.1689, 0.1255, 0.6625], ["O", 0.8447, 0.2032, 0.6297], ["La", 0.2174, 0.3047, 0.7956], ["La", 0.1145, 0.5933, 0.7395], ["O", 0.0144, 0.1989, 0.6868], ["La", 0.8992, 0.0812, 0.9327], ["La", 0.2492, 0.9881, 0.7244], ["La", 0.909, 0.2323, 0.7267], ["O", 0.8053, 0.6607, 0.6313], ["O", 0.5059, 0.3982, 0.8989], ["O", 0.6727, 0.3464, 0.9641], ["O", 0.7214, 0.2899, 0.9074], ["O", 0.9629, 0.233, 0.8024], ["O", 0.1842, 0.677, 0.6897], ["La", 0.4127, 0.4296, 0.727], ["O", 0.8784, 0.3862, 0.7609], ["N", 0.6777, 0.2357, 0.8157], ["La", 0.4938, 0.1988, 0.9271], ["O", 0.4977, 0.115, 0.8753], ["La", 0.4178, 0.5226, 0.8583], ["O", 0.4858, 0.4741, 0.9632], ["O", 0.6419, 0.8057, 0.6904]]}, "definitions": "The barrier for holes is the channel's valence edge less the insulator's, and that for electrons is the insulator's conduction edge less the channel's. By our own rule, the glass's valence edge passes over one filled level for every 20 anions, which in oxides usually puts it 0.2 to 0.7 eV under the highest, and with nitrogen can put it further. Its conduction edge passes over up to as many empty levels that are spread over fewer than ten atoms.", "notes_on_the_results": {"caveats": ["Half or more of this design's stacks partly crystallised, so its mean barriers aren't those of a wholly amorphous insulator."]}, "run_times": ["r²SCAN and HSE06 on the channel's crystal (8 atoms): 8 s on 16 vCPUs (Intel Xeon).", "melt, quench and vibrations of the glass with PET-MAD, 6 runs (98 atoms): 1,315 to 2,232 s each on 4 vCPUs (AMD EPYC).", "r²SCAN relaxation of the glass in the DFT code, 6 runs (98 atoms): 118 to 573 s each on 16 vCPUs (AMD EPYC, Intel Xeon).", "levels of the glass in the DFT code, once with HSE06 and twice with dielectric-dependent PBE0, 6 runs (98 atoms): 279 to 689 s each on 16 vCPUs (AMD EPYC).", "melt and quench of the insulator on the channel with PET-MAD, 10 runs (265 atoms): 795 to 1,283 s each on 16 vCPUs (AMD EPYC, Intel Xeon).", "r²SCAN relaxation of the stack in the DFT code, 10 runs (361 atoms): 235 to 1,020 s each on 16 vCPUs (AMD EPYC, Intel Xeon)."]}